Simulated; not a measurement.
{"formula": "Li2PaCl6", "space_group": "P4_2/mnm", "property": "magnetic ground state among collinear orders", "method": {"name": "r²SCAN", "program": "dft", "known_error": "On compounds of Ce, Yb and the actinides in our tests, it told rightly whether a magnet has a net moment or is an antiferromagnet in 29 of 41, and gave moments to 30 of 43 that have no magnetic order. Its competing phases and elements may have used any of our builds. Put on one zero, their energies agreed within 0.13 meV per atom in nine of ten, but about one magnetic run in fifty ended in another state."}, "notes": ["The moments are spins alone, and a site's is that within a sphere whose radius is about 0.4 of its atom's shortest bond.", "The values with spin–orbit coupling rest on a further run, with no atom moved and the spins started along c. All the others leave it out.", "Few compounds of Pa have been made, so a missing competing phase is likelier than usual.", "A partly filled 5f shell has several states in r²SCAN, and a calculation can end in one that is up to 0.1 eV per atom above the lowest, with another gap and another ranking of the magnetic orders.", "The moments on protactinium are the spins alone, without the orbital moment, which opposes the spin and is usually as large or larger. The real moments on protactinium, and their order, may be quite different, or they may vanish.", "r²SCAN puts the filled 5f levels of protactinium too high and the empty ones too low, so the real gap may be much wider than r²SCAN's, as it was by 1.5 to 2 eV in our tests of three dioxides.", "With spin–orbit coupling a gap in r²SCAN is usually too narrow, so it needn't be nearer the real one than the gap without."], "caution": "Some of these results are doubtful; see the notes after them.", "structure": {"cell": {"a": 6.207, "c": 11.594}, "sites": [["Li", "4e", 0, 0, 0.3344], ["Pa", "2a", 0, 0, 0], ["Cl", "4f", 0.3041, 0.3041, 0], ["Cl", "8j", 0.2982, 0.2982, 0.3297]], "relaxed_in": "r²SCAN", "starting_structure": "a calculated one from the Open Quantum Materials Database"}, "values": {"magnetic_order": "ferromagnetic", "kind_of_order_is_decided_in_this_method": false, "net_moment_μB_per_formula_unit": 1.0, "magnetisation_T": 0.052, "site_moments_μB": {"Pa": 0.93}, "with_spin_orbit": {"sizes_of_spin_moments_μB": {"Pa": 0.86}, "net_spin_moment_μB_per_formula_unit": 0.94}, "without_it_on_the_same_k_points": {"sizes_of_spin_moments_μB": {"Pa": 0.93}, "net_spin_moment_μB_per_formula_unit": 1.0}, "list_of_orders": [{"order": "parallel spins", "energy_meV_per_magnetic_atom": 0}, {"order": "spins opposed in half of the Pa–Pa pairs at 6.21 Å and half at 7.27 Å", "energy_meV_per_magnetic_atom": 0.0}, {"order": "spins opposed in all of the Pa–Pa pairs at 6.21 Å and half at 7.27 Å", "energy_meV_per_magnetic_atom": 0.1}, {"order": "spins opposed in none of the Pa–Pa pairs at 6.21 Å and half at 7.27 Å", "energy_meV_per_magnetic_atom": 0.1}]}, "ground_state": {"method": "r²SCAN", "program": "dft", "energy_above_hull_meV_per_atom": 0}, "notes_on_the_results": {"notes": ["By their coarse meshes of k-points, the list's energies can be several meV off.", "The lowest orders that were compared lie within 1 meV per magnetic atom of each other, so in this method the crystal would order only below about 10 K, if at all, unless other pairs of spins couple more strongly.", "The magnetic order is undecided, since the lowest states are too close to rank with confidence. One of them has opposed spins and no net moment, and the values are for another.", "This is the lowest state found from six collinear starts. The list's distances and energies, per Pa, are from rougher runs with fewer k-points, on the structure relaxed from parallel spins. With the full k-points, and relaxed only where that promised a gain, the best other state lies within 0.1 meV per Pa of it. The list leaves out further states, from +0.2 up."]}}